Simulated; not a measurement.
{"formula": "Na3In2(PO4)3", "space_group": "C2/c", "property": "effective masses", "method": {"name": "r²SCAN without spin–orbit coupling or phonons, as the bare bands' conductivity masses, averaged over each edge's carriers at 300 K", "program": "The DFT code and BoltzTraP2 26.3.1", "known_error": "We have no test on bands as narrow as its holes', whose masses depend strongly on the functional, and whose real carriers often hop as small polarons, while in our tests the electrons' masses of 12 semiconductors were 8% off HSE06's."}, "notes": ["A carrier's mass is the harmonic mean over directions.", "The distance to the next band is the least at one k-point, among the states within 0.1 eV of the edge.", "Coordinates of k are in the reciprocal axes of the conventional cell.", "The remaining notes are on the crystal's structure and ground state.", "The gap in r²SCAN is typically 20 to 30% too narrow, by our tests."], "caution": "The crystal's structure or ground state is in some doubt; see the notes after the results.", "values": {"electron_mass_mₑ": 0.48, "electron_masses_by_direction_mₑ": {"at 5° from c": 0.44, "along b": 0.45, "at 5° from the normal to the bc plane": 0.55}, "electron_density_of_states_mass_mₑ": 0.47, "effective_density_of_conduction_states_at_300_K_per_cm3": 8.1e+18, "conduction_bottom_at": "Γ", "distance_to_the_next_conduction_band_eV": 1.54, "hole_mass_mₑ": 9.5, "hole_masses_by_direction_mₑ": {"at 4° from a": 8.4, "along b": 9.5, "at 4° from the normal to the ab plane": 11}, "hole_density_of_states_mass_mₑ": 12, "effective_density_of_valence_states_at_300_K_per_cm3": 1.1e+21, "valence_top_at": "near k = (0.05, 0, −0.44)", "distance_to_the_next_valence_band_eV": 0.0}, "structure": {"cell": {"a": 12.454, "b": 12.787, "c": 6.605, "beta": 114.15}, "sites": [["Na", "4a", 0, 0, 0], ["Na", "4e", 0, 0.2241, 0.25], ["Na", "4e", 0, 0.5171, 0.25], ["In", "8f", 0.2276, 0.3439, 0.1561], ["P", "4e", 0, 0.7738, 0.25], ["P", "8f", 0.2388, 0.3982, 0.634], ["O", "8f", 0.051, 0.2971, 0.9561], ["O", "8f", 0.0889, 0.1518, 0.7162], ["O", "8f", 0.1365, 0.0764, 0.3316], ["O", "8f", 0.1648, 0.4983, 0.6224], ["O", "8f", 0.1708, 0.3368, 0.4171], ["O", "8f", 0.2377, 0.3291, 0.8288]], "relaxed_in": "r²SCAN", "starting_structure": "a calculated one from the Materials Project"}, "ground_state": {"method": "r²SCAN", "program": "dft", "energy_above_hull_meV_per_atom": 0, "magnetic_order": "none"}, "notes_on_the_results": {"notes": ["The remaining notes are on the crystal's structure and ground state.", "Learned potentials relaxed some other structures of this formula and put them higher, and DFT didn't calculate them, so one may still be lower."]}, "run_times": {"this_property": ["r²SCAN single point with band energies, 7 runs (40 atoms, 24 k-points): from 9 s (bands at 5 k-points) to 1.7 min (bands at 320 k-points) on 16 vCPUs (AMD EPYC), summing to 5.2 min.", "BoltzTraP2, band interpolation and Boltzmann transport (40 atoms, 13 bands, 449 irreducible k-points): 18 s on 4 vCPUs (AMD EPYC).", "Together these used 84 vCPU-minutes."]}}